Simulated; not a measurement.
{"step": "CHC* → C2* + H*", "face": "TiSi(210)", "about": "Part of a network of reactions for the thermal atomic layer deposition of TiSi on itself. The slab was cut from the crystal at rev-vdW-DF2's lattice (a = 6.520, b = 3.632, c = 4.994 Å), and is 8.2 Å thick, with its lowest 56% of atoms held and Si outermost. In rev-vdW-DF2 it had the lowest surface energy of 38 endings of 9 low-index faces that aren't polar, each in its smallest cell, at chemical potentials midway between those of the film's equilibria with its two neighbouring solids. In rev-vdW-DF2's tests of this slab with Cl, CO and an adatom, a finer k-mesh than the energies' moved an energy of adsorption by up to 0.005 eV (0.3%), a wider cell (where the site was the same) by 0.006 eV (0.4%), and more held layers by 0.03 eV (1.6%), where the percentages are of those energies' mean size.", "method": "Plane-wave PAW DFT in our DFT code. rev-vdW-DF2 made the structures and vibrations, from starts that learned potentials proposed, and r²SCAN+rVV10, optB88-vdW and RPBE are single points on those structures. optB88-vdW is close kin to rev-vdW-DF2, so their agreement shows little, and RPBE has no dispersion, so it binds large fragments too weakly. A star marks what is adsorbed. Each fragment is alone in its cell on a clean face, where a film that grows is crowded and rough. Energies are electronic, with no zero-point energy unless they say so. The slab is Ti32Si32, with its lowest 36 atoms held, in a cell of 0.97 nm² by 22.5 Å, with a dipole correction. Its k-mesh is 2×2 shifted for structures and 3×3 shifted for energies, which are extrapolated from a Gaussian smearing of 0.2 eV. Each energy had a search for lower electronic states. rev-vdW-DF2's also tested for a magnet, and the other methods have spin only where it found one. Wavenumbers are with the slab held still, so by the reduced mass the stretch of a bond to one of its atoms is too low, by up to about half where that atom is much the lighter. Reactants and products are each at their lowest found, and apart, from runs that aren't among those timed here. Atoms count as bonded within 1.22 times the sum of their covalent radii plus 0.1 Å, and hollows of different stacking aren't told apart.", "search": "The learned potential PET-MAD began 18 scans and 40 guesses with the bonds half made, and refined the lowest, which it also tried at 24 other places. Another learned potential climbed from 32 copies of the lowest tops. DFT tried 3 of the lowest paths, and a lower one may exist. Moves between sites and conformers are taken to be faster than the step. One calculator jumped between all these structures, which is the likely cause of any warning on its trajectory's energy.", "known_errors": ["Against 15 barriers of small molecules on Ru, Rh, Ir and NiAl, derived from measurements (three are those of functionals that match molecular beams, one of them RPBE), the mean absolute error was 0.41 eV (46% of the mean size) in rev-vdW-DF2, 0.50 (55%) in r²SCAN+rVV10, 0.35 (39%) in optB88-vdW and 0.16 (18%) in RPBE. On average rev-vdW-DF2 put the 7 from the gas 0.56 eV (77%) too low, the 5 splittings on the surface 0.29 eV (31%) too low and the 3 recombinations 0.28 eV (22%) too high. In rev-vdW-DF2, 29 differences between them of over 0.2 eV (0.87 on average) were 58% off, and 86% had the right sign. So rev-vdW-DF2 missed our pass mark (0.2 eV and 25%, with differences under 50% off and 85% right in sign). RPBE met it. Trends between faces are barely tested. No measured case had a halogen, a precursor or a large ligand, or was on Mo or a silicide.", "A random 162 steps were searched again on PET-MAD alone, about three times as hard and from another seed. In rev-vdW-DF2 its top was over 0.1 eV lower (about 14% of a typical barrier) in 24, and that much higher in 11. Only 10 of the lower ones were converged saddles that lead to the products, and those were at most 0.5 eV lower.", "As a test of the program alone, VASP made r²SCAN+rVV10 single points on the same structures for 1099 steps of smaller fragments without spin. Its barriers differed from our DFT code's by a mean 0.004 eV (0.6% of their mean size), and by at most 0.03."], "outcome": "The top is a saddle that was converged on DFT's forces, with a negative curvature along its mode. DFT relaxations from its two sides gave the structures before and after it. Those could stop at 0.05 eV/Å, so either may be a shelf and no true minimum.", "top_above_the_reactants_eV": {"rev-vdW-DF2": 1.13, "r²SCAN+rVV10": 1.2, "optB88-vdW": 1.19, "RPBE": 1.21, "range": "0.08 eV, 7% of their mean size (0.07 eV without RPBE)"}, "reaction_energy_eV": {"rev-vdW-DF2": 0.46, "r²SCAN+rVV10": 0.48, "optB88-vdW": 0.48, "RPBE": 0.57, "range": "0.11 eV, 22% of their mean size (0.02 eV without RPBE)", "signs": "agree"}, "rates": {"about": "By transition-state theory, at kT/h over the highest in free energy of the top and the two sides, with no tunnelling, diffusion or count of equivalent paths. Where two fragments meet, a constant is per site, and is to be multiplied by both coverages. The adsorbate's atoms vibrate harmonically on a rigid slab, with imaginary modes and those under 50 cm⁻¹ raised to that, which understates the entropy of what is loosely bound.", "°C": [200, 300, 400], "forward": {"rev-vdW-DF2_zero_point_change_to_the_top_eV": -0.15, "rev-vdW-DF2_prefactor_over_the_top_at_300_°C_per_s": "7.9e+12", "log10_rate_constant_per_s": {"rev-vdW-DF2": [2.4, 4.3, 5.6], "r²SCAN+rVV10": [1.7, 3.7, 5.1], "optB88-vdW": [1.8, 3.8, 5.2], "RPBE": [1.5, 3.5, 5.0], "range": [0.9, 0.8, 0.6], "range_without_RPBE": [0.7, 0.6, 0.5]}}, "backward": {"rev-vdW-DF2_zero_point_change_to_the_top_eV": -0.04, "rev-vdW-DF2_prefactor_over_the_top_at_300_°C_per_s": "1.0e+13", "log10_rate_constant_per_s": {"rev-vdW-DF2": [6.3, 7.5, 8.4], "r²SCAN+rVV10": [5.8, 7.1, 8.0], "optB88-vdW": [5.9, 7.2, 8.1], "RPBE": [6.6, 7.7, 8.6], "range": [0.8, 0.6, 0.6], "range_without_RPBE": [0.5, 0.4, 0.4]}}}, "in_rev-vdW-DF2": {"apart": {"CHC*": "C to 1 Si and 2 Ti (×2)", "C2*": "C to 1 Si and 2 Ti (×2)", "H*": "H to 1 Si and 2 Ti"}, "along_the_path": {"before": {"eV_against_the_top_on_the_structures_mesh": -0.78, "parting_C2–H3_Å": 1.12, "bonded": "C to 1 Si and 2 Ti (×2)"}, "top": {"eV_against_the_top_on_the_structures_mesh": 0.0, "parting_C2–H3_Å": 1.52, "bonded": "C to 1 Si and 2 Ti (×2); H to 1 Si and 1 Ti"}, "after": {"eV_against_the_top_on_the_structures_mesh": -0.56, "parting_C2–H3_Å": 2.96, "bonded": "C to 1 Si and 2 Ti (×2); H to 1 Si and 2 Ti"}}, "at_the_top": {"bonds_to_the_slab_Å": {"C1–Si(s)": [2.03], "C1–Ti(s)": [2.03, 2.28], "C2–Ti(s)": [2.05, 2.24], "C2–Si(s)": [2.08], "H3–Si(s)": [1.89], "H3–Ti(s)": [1.91]}, "own_bonds_Å": {"C1–C2": 1.34}, "bader_charge_e": -1.94, "bader_charges_e": {"C1": -0.91, "C2": -0.87, "H3": -0.15}, "work_function_eV": {"clean": 4.59, "with_it": 4.72}, "d_band_centre_of_the_bonded_atoms_when_clean_eV": 1.03, "largest_move_of_a_slab_atom_Å": 0.3, "wavenumbers_cm-1": "1079i 325 400 442 478 534 809 1266 1397", "structure_Å": "C1 0.00 0.00 0.70; C2 -0.59 1.20 0.65; H3 -2.06 1.30 1.04; Si(s) -1.25 -0.02 -0.90; Ti(s) 1.11 1.32 -0.79; Ti(s) 0.49 -1.72 -0.27; Ti(s) -1.74 2.58 -0.34; Si(s) -3.46 0.54 0.03"}}, "run_times": ["a search for a fragment's poses with the learned potential PET-MAD (67 atoms): 104 s on 16 vCPUs (Intel Xeon).", "a search for a step's saddles with the learned potential PET-MAD (67 atoms): 488 s on 16 vCPUs (AMD EPYC).", "rev-vdW-DF2 search for a saddle and its ends in our DFT code, with the learned potential PET-MAD choosing the steps, 2 runs (67 atoms): 329 to 417 s each on 16 vCPUs (AMD EPYC).", "rev-vdW-DF2 relaxation of a slab in our DFT code (64 atoms): 52 s on 16 vCPUs (Intel Xeon).", "rev-vdW-DF2 single point on a slab in our DFT code, with a search for lower electronic states, 3 runs (64 to 67 atoms): 15 to 469 s each on 16 vCPUs (AMD EPYC, Intel Xeon).", "r²SCAN+rVV10 single point on a slab in our DFT code, with a search for lower electronic states, 2 runs (64 to 67 atoms): 189 to 273 s each on 16 vCPUs (Intel Xeon).", "optB88-vdW single point on a slab in our DFT code, with a search for lower electronic states, 2 runs (64 to 67 atoms): 37 to 41 s each on 16 vCPUs (AMD EPYC, Intel Xeon).", "RPBE single point on a slab in our DFT code, with a search for lower electronic states, 2 runs (64 to 67 atoms): 58 to 59 s each on 16 vCPUs (Intel Xeon).", "searches for saddles and their ends with a learned potential, and not DFT (67 atoms): 20 s on one shared H100.", "rev-vdW-DF2 force constants of an adsorbate by finite differences in our DFT code (67 atoms): 178 s on 16 vCPUs (Intel Xeon)."]}